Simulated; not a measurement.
{"series": "Reduction of Sn(IV) with 1 × phosphate, at a net charge of q, to Sn(II), with a proton for each electron", "what_changes": "the net charge q, by protons", "about": "These values are gathered from the members' own records, and the series may have further members that aren't given here. A pair of members is compared in the methods that have both. The methods disagree on it if two put it in opposite orders, each by more than any stated margin, and it's otherwise too close to tell if one is within that margin. Signs are counted likewise. A percentage is null where the mean size is within the margin. Agreement between methods doesn't show that they're right.", "quantities": [{"quantity": "standard potential against the hydrogen electrode, in V, with 12 outer waters", "methods_and_checks": ["Single points in def2-TZVPD and SMD water, with any CCSD(T) in a local approximation (DLPNO) and near its basis limit, on B3LYP-D4's structures and vibrations of the lowest forms that a learned potential proposed, at 25 °C. Any CCSD(T) has ωB97M-V's outer waters. All methods share their arrangements, which scatter by about 6 kJ/mol a solute, so small differences between members may be chance. Against 76 potentials that were measured, or follow from measured constants, ωB97M-V's values with 12 outer waters were 0.20 V off on average (34% of their mean size), with a mean error of +0.12. The other methods' average misses were: PBE0-D3(BJ) 0.19, r²SCAN-D4 0.31, CCSD(T) 0.08 (on 12). Between like-charged cases that differ only in the ion or the ligand, the 104 changes were off by 35% of their measured mean size, and 96% of the 83 of 0.2 V or more had the right sign. Within one oxidation state, the 46 changes were off by 14% of their measured mean size, and 100% of the 35 of 0.2 V or more had the right sign. The check of ωB97M-V, whose marks were 0.3 V, 50% and 85%, was passed."], "members": [{"member": "q = 0", "note": "[Sn(H₂PO₄)(OH)₃(H₂O)₂] + 2 H⁺ + 2 e⁻ ⇌ [Sn(HPO₄)(H₂O)₃] + 2 H₂O.", "ωB97M-V": 0.15, "PBE0-D3(BJ)": 0.3, "r²SCAN-D4": 0.11, "CCSD(T)": 0.07}, {"member": "q = −1", "note": "[Sn(HPO₄)(OH)₃(H₂O)₂]⁻ + 2 H⁺ + 2 e⁻ ⇌ [Sn(HPO₄)(OH)(H₂O)]⁻ + 3 H₂O.", "ωB97M-V": 0.05, "PBE0-D3(BJ)": 0.19, "r²SCAN-D4": 0.0, "CCSD(T)": 0.04}, {"member": "q = −2", "note": "[Sn(HPO₄)(OH)₄(H₂O)]²⁻ + 2 H⁺ + 2 e⁻ ⇌ [Sn(HPO₄)(OH)₂]²⁻ + 3 H₂O.", "ωB97M-V": 0.08, "PBE0-D3(BJ)": 0.2, "r²SCAN-D4": 0.01, "CCSD(T)": 0.06}], "agreement": {"margin": 0.05, "all methods": {"on_each_member's_sign": {"agree": 1, "disagree": 0, "too_close_to_tell": 2}, "on_each_pair's_order": {"agree": 0, "disagree": 0, "too_close_to_tell": 3}}, "PBE0-D3(BJ) against ωB97M-V": {"on_each_member's_sign": {"agree": 2, "disagree": 0, "too_close_to_tell": 1}, "on_each_pair's_order": {"agree": 2, "disagree": 0, "too_close_to_tell": 1}, "mean_difference": 0.137, "mean_absolute_difference_as_percent_of_the_mean_size": 146.4, "mean_absolute_difference_in_changes_between_members_as_percent_of_their_mean_size": 30.0}, "r²SCAN-D4 against ωB97M-V": {"on_each_member's_sign": {"agree": 1, "disagree": 0, "too_close_to_tell": 2}, "on_each_pair's_order": {"agree": 2, "disagree": 0, "too_close_to_tell": 1}, "mean_difference": -0.0533, "mean_absolute_difference_as_percent_of_the_mean_size": 57.1, "mean_absolute_difference_in_changes_between_members_as_percent_of_their_mean_size": 30.0}, "CCSD(T) against ωB97M-V": {"on_each_member's_sign": {"agree": 2, "disagree": 0, "too_close_to_tell": 1}, "on_each_pair's_order": {"agree": 0, "disagree": 0, "too_close_to_tell": 3}, "mean_difference": -0.0367, "mean_absolute_difference_as_percent_of_the_mean_size": 39.3, "mean_absolute_difference_in_changes_between_members_as_percent_of_their_mean_size": 70.0}}}, {"quantity": "standard potential against the hydrogen electrode, in V, with no outer waters", "methods_and_checks": ["Single points in def2-TZVPD and SMD water, with any CCSD(T) in a local approximation (DLPNO) and near its basis limit, on B3LYP-D4's structures and vibrations of the lowest forms that a learned potential proposed, at 25 °C. Each species' form was chosen by ωB97M-V, allowing for outer waters, and so needn't be its lowest without them, or in another method. Against 76 potentials that were measured, or follow from measured constants, ωB97M-V's values with no outer waters were 0.47 V off on average (83% of their mean size), with a mean error of +0.43. The other methods' average misses were: PBE0-D3(BJ) 0.36, r²SCAN-D4 0.27, LC-ωPBE-D3(BJ) 0.44, CCSD(T) 0.29 (on 12). Between like-charged cases that differ only in the ion or the ligand, the 104 changes were off by 29% of their measured mean size, and 99% of the 83 of 0.2 V or more had the right sign. Within one oxidation state, the 46 changes were off by 18% of their measured mean size, and 100% of the 35 of 0.2 V or more had the right sign. The check of ωB97M-V, whose marks were 0.3 V, 50% and 85%, was missed."], "members": [{"member": "q = 0", "note": "[Sn(H₂PO₄)(OH)₃(H₂O)₂] + 2 H⁺ + 2 e⁻ ⇌ [Sn(HPO₄)(H₂O)₃] + 2 H₂O.", "ωB97M-V": 0.36, "PBE0-D3(BJ)": 0.42, "r²SCAN-D4": 0.26, "LC-ωPBE-D3(BJ)": 0.26, "CCSD(T)": 0.28}, {"member": "q = −1", "note": "[Sn(HPO₄)(OH)₃(H₂O)₂]⁻ + 2 H⁺ + 2 e⁻ ⇌ [Sn(HPO₄)(OH)(H₂O)]⁻ + 3 H₂O.", "ωB97M-V": 0.32, "PBE0-D3(BJ)": 0.39, "r²SCAN-D4": 0.21, "LC-ωPBE-D3(BJ)": 0.24, "CCSD(T)": 0.3}, {"member": "q = −2", "note": "[Sn(HPO₄)(OH)₄(H₂O)]²⁻ + 2 H⁺ + 2 e⁻ ⇌ [Sn(HPO₄)(OH)₂]²⁻ + 3 H₂O.", "ωB97M-V": 0.17, "PBE0-D3(BJ)": 0.23, "r²SCAN-D4": 0.06, "LC-ωPBE-D3(BJ)": 0.1, "CCSD(T)": 0.16}], "agreement": {"margin": 0.05, "all methods": {"on_each_member's_sign": {"agree": 3, "disagree": 0}, "on_each_pair's_order": {"agree": 2, "disagree": 0, "too_close_to_tell": 1}}, "PBE0-D3(BJ) against ωB97M-V": {"on_each_member's_sign": {"agree": 3, "disagree": 0}, "on_each_pair's_order": {"agree": 2, "disagree": 0, "too_close_to_tell": 1}, "mean_difference": 0.0633, "mean_absolute_difference_as_percent_of_the_mean_size": 22.4, "mean_absolute_difference_in_changes_between_members_as_percent_of_their_mean_size": 5.3}, "r²SCAN-D4 against ωB97M-V": {"on_each_member's_sign": {"agree": 3, "disagree": 0}, "on_each_pair's_order": {"agree": 2, "disagree": 0, "too_close_to_tell": 1}, "mean_difference": -0.107, "mean_absolute_difference_as_percent_of_the_mean_size": 37.6, "mean_absolute_difference_in_changes_between_members_as_percent_of_their_mean_size": 5.3}, "LC-ωPBE-D3(BJ) against ωB97M-V": {"on_each_member's_sign": {"agree": 3, "disagree": 0}, "on_each_pair's_order": {"agree": 2, "disagree": 0, "too_close_to_tell": 1}, "mean_difference": -0.0833, "mean_absolute_difference_as_percent_of_the_mean_size": 29.4, "mean_absolute_difference_in_changes_between_members_as_percent_of_their_mean_size": 15.8}, "CCSD(T) against ωB97M-V": {"on_each_member's_sign": {"agree": 3, "disagree": 0}, "on_each_pair's_order": {"agree": 2, "disagree": 0, "too_close_to_tell": 1}, "mean_difference": -0.0367, "mean_absolute_difference_as_percent_of_the_mean_size": 12.9, "mean_absolute_difference_in_changes_between_members_as_percent_of_their_mean_size": 36.8}}}]}